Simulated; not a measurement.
{"formula": "CeCoIn5", "space_group": "P4/mmm", "property": "relaxed structure and ground state", "method": {"name": "PBE+D3", "program": "dft", "in_general": "The crystal is relaxed with density functional theory in a plane-wave PAW code, using PBE+D3, with spin. That is PBE, a GGA functional, with the D3(BJ) correction for dispersion forces. DFT starts from a learned potential's guess (PET-MAD or PET-OMat) where that lies near the starting structure, and from the starting structure too where the guess goes far. A few collinear magnetic orders are tried wherever a moment survives, and the relaxation keeps the starting symmetry unless such an order lowers it. All this is at 0 K, for perfectly ordered crystals, without zero-point energy, spin–orbit coupling or a Hubbard U."}, "notes": ["Ce's 4f electrons are in the valence. Functionals often place such levels poorly, and we haven't tested PBE+D3 on them."], "values": {"volume_Å3_per_atom": 22.36, "density_g_per_cm3": 8.2, "formation_energy_eV_per_atom": -0.269, "band_gap_eV": 0.0, "magnetic_order": "ferromagnetic", "net_spin_moment_μB_per_formula_unit": 0.85, "largest_atomic_spin_moment_μB": 0.68}, "structure": {"cell": {"a": 4.579, "c": 7.463}, "sites": [["Ce", "1a", 0, 0, 0], ["Co", "1b", 0, 0, 0.5], ["In", "1c", 0.5, 0.5, 0], ["In", "4i", 0, 0.5, 0.3077]], "relaxed_in": "PBE+D3", "starting_structure": "a measured one from the Crystallography Open Database", "before_relaxation": {"space_group": "P4/mmm", "cell": {"a": 4.601, "c": 7.54}, "sites": [["Ce", "1a", 0, 0, 0], ["Co", "1b", 0, 0, 0.5], ["In", "1c", 0.5, 0.5, 0], ["In", "4i", 0, 0.5, 0.3103]]}}, "measured": ["Measured at an unlisted temperature: a = 4.601 Å and c = 7.540 Å (Izvestiya Akademii Nauk SSSR, Metally, page 213, 1989; COD 1524640). The relaxed volume is 2.0% smaller. In the measured cell, the relaxed fractional coordinates put every atom within 0.02 Å of its measured place."], "notes_on_the_results": {"notes": ["Relaxed CeCoIn₅: space group P4/mmm, 7 atoms in the primitive cell, 22.36 Å³ per atom, 8.20 g/cm³", "Neighbours: Ce has 12 In at 3.24 Å [cuboctahedron]. Co has 8 In at 2.70 Å [cube]. In1 has 4 Ce at 3.24 Å and 8 In at 3.24 Å [cuboctahedron]. In2 has 2 Co at 2.70 Å, 7 In (1 at 2.87 and 6 at 3.24 Å) and 2 Ce at 3.24 Å. The shortest Ce–Co distance is 3.73 Å.", "Formation energy: −0.269 eV per atom, from fcc Ce (space group Fm-3m), ferromagnetic hcp Co (space group P6_3/mmc) and fcc In (space group Fm-3m, not its usual form).", "Magnetism: ferromagnetic, with a net moment of 0.85 μB per formula unit (μ₀M = 0.063 T). The moments within atomic spheres, whose radii are about 0.4 of each atom's shortest bond and so grow with it, are Ce 0.68 μB.", "This is the lowest state found from eight collinear starts. On the structure relaxed from parallel spins, rougher runs with fewer k-points give the states these energies in meV per Ce, by the share of Ce–Ce pairs that are opposed: parallel, 0; none at 4.58 Å and all at 7.46 Å, +5.7; half at 4.58 Å and none at 7.46 Å, +6.8; half at 4.58 Å and all at 7.46 Å, +7.4; all at 4.58 Å and all at 7.46 Å, +10.1. With the full k-points, and relaxed only where that promised a gain, the best other state lies 7.1 meV per Ce higher. The list leaves out further states, from +7.9 up.", "Band gap (PBE+D3): none, so it is a metal. The density of states at the Fermi level, averaged over about 0.1 eV, is 0.95 per eV per atom. Its spin polarisation is 44%, in favour of the majority spin."]}, "run_times": {"this_calculation": ["PBE+D3 single point, 11 runs: from 3 s (7 atoms, 192 k-points, light settings) to 2.8 min (14 atoms, 128 k-points, spin-polarised, light settings) on 4 vCPUs, summing to 14 min.", "PBE+D3 single point, 4 runs (spin-polarised, light settings): from 29 s (14 atoms, 128 k-points) to 80 s (28 atoms, 64 k-points) on 16 vCPUs, summing to 3.3 min.", "PBE+D3 relaxation (7 atoms, 256 k-points, spin-polarised, 5 steps): 59 s on 4 vCPUs (AMD EPYC).", "PBE+D3 single point with band energies (7 atoms, 576 k-points, bands at 129 k-points, spin-polarised): 36 s on 16 vCPUs (AMD EPYC).", "s-dftd3, D3 dispersion energies at several volumes (7 atoms): 1 s on 4 vCPUs (AMD EPYC).", "Together these used 2.0 vCPU-hours."]}}